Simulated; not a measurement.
{"formula": "CaZr4(PO4)6", "space_group": "R-3", "property": "spin–orbit splittings at the band edges", "method": {"name": "r²SCAN with spin–orbit coupling", "program": "dft", "known_error": "In our tests on 11 semiconductors with no atom heavier than tellurium, r²SCAN's split-off energies were typically 5% under the measured ones (in Carrier and Wei, arXiv:cond-mat/0403409), while its gaps are usually too narrow, and its spin splittings have had only one test against measurement (Sakano et al., arXiv:1205.3005)."}, "notes": ["The bands, and so the gap, were made self-consistent with spin–orbit coupling, with no atom moved.", "The crystal has an inversion, which with time reversal keeps every level twofold, so no band's spins are split.", "Coordinates of k are in the reciprocal axes of the conventional cell.", "The remaining notes are on the crystal's structure and ground state.", "The gap in r²SCAN is typically 20 to 30% too narrow, by our tests."], "values": {"r²SCAN_gap_without_the_coupling_eV": 4.98, "r²SCAN_gap_with_the_coupling_eV": 4.98, "valence_top_at": "Γ", "conduction_bottom_at": "zone-boundary point k = (0, 0, 1.5)", "valence_spin_splitting_meV": 0, "valence_spin_splitting_coefficient_α_eV_Å": 0, "conduction_spin_splitting_meV": 0, "conduction_spin_splitting_coefficient_α_eV_Å": 0}, "structure": {"cell": {"a": 8.857, "c": 22.641}, "sites": [["Ca", "3a", 0, 0, 0], ["Zr", "6c", 0, 0, 0.1485], ["Zr", "6c", 0, 0, 0.3613], ["P", "18f", 0.0109, 0.293, 0.7469], ["O", "18f", 0.0086, 0.1964, 0.8036], ["O", "18f", 0.0131, 0.8302, 0.917], ["O", "18f", 0.0406, 0.2132, 0.4096], ["O", "18f", 0.042, 0.2088, 0.6932]], "relaxed_in": "r²SCAN", "starting_structure": "a calculated one from the Materials Project"}, "ground_state": {"method": "r²SCAN", "program": "dft", "energy_above_hull_meV_per_atom": 0, "magnetic_order": "none"}, "notes_on_the_results": {"notes": ["Without the coupling, neither edge is a threefold level that lies clear of the other bands, so no split-off energy is given."]}, "run_times": {"this_property": ["r²SCAN+SOC single point with band energies (35 atoms, 25 k-points, with a search for the band edges over many further k-points): 31 s on 16 vCPUs (AMD EPYC)."]}}